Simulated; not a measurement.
{"formula": "Zn8TeSe7", "space_group": "F-43m", "property": "core-level binding energy in X-ray photoemission", "of": {"line": "Se 3d5/2"}, "method": {"name": "HSE06 without the valence electrons' spin–orbit coupling, with a core electron taken out of one atom in a supercell of 64 atoms, and the valence electrons relaxed (ΔSCF)", "program": "dft", "known_error": "In our tests without moments, this calculation in HSE06 put 15 measured lines of elements past Ti too low by 0.4 to 2.8 eV, so only differences between one element's crystals should be set against measurements."}, "notes": ["The hole leaves the supercell charged. The DFT code adds 0.27 eV for its periodic images, with the electrons' permittivity of 6.6 that it gives in r²SCAN.", "Counted from the valence band's top, an energy tells as much of that top as of the atom's charge, and a spectrum that is counted from the Fermi level would lie higher.", "If the valence band's top is mainly of the p states of Te, spin–orbit coupling would raise it, and the energy with it, by tenths of an eV.", "The sites of Se are numbered as the structure lists them, and a value without a site is the mean over its atoms.", "The energies are the calculation's own, with no measured line to set their scale. In the supercell, the DFT code's search for a lower state of the electrons was off. Satellites, vibrations and surfaces are left out.", "The remaining notes are on the crystal's structure and ground state.", "The gap in r²SCAN is typically 20 to 30% too narrow, by our tests.", "With spin–orbit coupling a gap in r²SCAN is usually too narrow, so it needn't be nearer the real one than the gap without."], "structure": {"cell": {"a": 11.449}, "sites": [["Zn", "16e", 0.1299, 0.1299, 0.1299], ["Zn", "16e", 0.6247, 0.6247, 0.6247], ["Te", "4a", 0, 0, 0], ["Se", "4b", 0.5, 0.5, 0.5], ["Se", "24g", 0.5005, 0.25, 0.25]], "relaxed_in": "r²SCAN", "starting_structure": "an ordered model of a disordered alloy, made by putting other elements into a structure from the Materials Project or the Crystallography Open Database and relaxing it with the learned potential PET-OMat"}, "values": {"binding_energy_from_the_valence_band_top_eV": 52.74, "binding_energy_from_the_valence_band_top_by_site_eV": {"Se1": 52.8, "Se2": 52.73}, "counted_from": "the valence band's top"}, "ground_state": {"method": "r²SCAN", "program": "dft", "energy_above_hull_meV_per_atom": 13, "magnetic_order": "none"}, "notes_on_the_results": {"notes": ["The same calculation in plain r²SCAN gives a mean of 54.06 eV. Part of that difference is the core's own, and alike in all of the element's crystals."]}, "run_times": {"this_property": ["HSE06 single point (16 atoms, 32 k-points): 40 s on 16 vCPUs (AMD EPYC).", "r²SCAN DFPT permittivity and Born charges with their ground state (16 atoms, 4×4×4 k-mesh, further k-points of its own for the field's response): 39 s on 16 vCPUs (AMD EPYC).", "pydefect, image-charge correction: 2 s on 4 vCPUs (AMD EPYC).", "HSE06 ΔSCF core-level binding energy from a ground state and a spin-polarised core-hole run, 2 runs (64 atoms, 2×2×2 k-mesh): 42 min to 1.8 h each on 32 vCPUs (Intel Xeon).", "r²SCAN single point (16 atoms, 32 k-points): 11 s on 4 vCPUs (AMD EPYC).", "r²SCAN ΔSCF core-level binding energy from a ground state and a spin-polarised core-hole run, 2 runs (64 atoms, 2×2×2 k-mesh): 2.6 to 3.6 min each on 16 vCPUs (AMD EPYC).", "Together these used 83 vCPU-hours."]}}